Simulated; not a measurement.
{"formula": "Na2MgCdCl6", "space_group": "R3", "property": "electric field gradients and quadrupole couplings", "method": {"name": "r²SCAN", "program": "dft", "known_error": "In our tests on 74 crystals, 83 quadrupole couplings of various elements lay typically 10% from the measured ones, and within 25% four times in five, though small ones can be far off."}, "notes": ["The gradients are for atoms at rest. Vzz is the tensor's principal value of largest size. A coupling is the size of eQVzz/h, for the isotope's tabulated quadrupole moment Q (Stone, IAEA, INDC(NDS)-0833, 2021). A site's number counts its element's sites in the structure's order.", "The remaining notes are on the crystal's structure and ground state.", "The gap of a halide in r²SCAN is typically 25 to 35% too narrow, by our tests."], "structure": {"cell": {"a": 6.752, "c": 17.767}, "sites": [["Na", "3a", 0, 0, 0], ["Na", "3a", 0, 0, 0.497], ["Mg", "3a", 0, 0, 0.7009], ["Cd", "3a", 0, 0, 0.2028], ["Cl", "9b", 0.0461, 0.7115, 0.7748], ["Cl", "9b", 0.0534, 0.3538, 0.2782]], "relaxed_in": "r²SCAN", "starting_structure": "a calculated one from the Alexandria database"}, "values": {"sites": {"Na1": {"Vzz_1e21_V_per_m2": 0.4, "asymmetry": 0.0, "isotope": "23Na", "quadrupole_coupling_size_MHz": 1.01, "highest_NQR_line_MHz": 0.507}, "Na2": {"Vzz_1e21_V_per_m2": 0.3, "asymmetry": 0.0, "isotope": "23Na", "quadrupole_coupling_size_MHz": 0.749, "highest_NQR_line_MHz": 0.375}, "Mg": {"Vzz_1e21_V_per_m2": 0.044, "asymmetry": 0.0, "isotope": "25Mg", "quadrupole_coupling_size_MHz": 0.214, "highest_NQR_line_MHz": 0.064}, "Cd": {"Vzz_1e21_V_per_m2": 0.5, "asymmetry": 0.0}, "Cl1": {"Vzz_1e21_V_per_m2": 8.35, "asymmetry": 0.37, "Vzz_axis": "at 20° to its shortest bond (to Mg)", "isotope": "35Cl", "quadrupole_coupling_size_MHz": 16.5, "highest_NQR_line_MHz": 8.44}, "Cl2": {"Vzz_1e21_V_per_m2": 9.08, "asymmetry": 0.32, "Vzz_axis": "towards a neighbouring Cd", "isotope": "35Cl", "quadrupole_coupling_size_MHz": 17.9, "highest_NQR_line_MHz": 9.12}}}, "ground_state": {"method": "r²SCAN", "program": "dft", "energy_above_hull_meV_per_atom": 25, "magnetic_order": "none"}, "notes_on_the_results": {"notes": ["By Löwdin's projections, Cl1's p orbital along the axis of Vzz holds 1.86 electrons, and the two across it 1.95 each on average; Cl2's p orbital along the axis of Vzz holds 1.85 electrons, and the two across it 1.95 each on average. These counts move charge from anions to cations, so they compare only between sites with like neighbours, and to about 0.03 electron. In our tests an imbalance of under 0.2 electron followed the gradient poorly."]}, "run_times": {"this_property": ["r²SCAN single point with electric field gradients (10 atoms, 196 k-points): 22 s on 4 vCPUs (Intel Xeon).", "r²SCAN single point (10 atoms, 196 k-points): 32 s on 4 vCPUs (Intel Xeon).", "Together these used 3.6 vCPU-minutes."]}}